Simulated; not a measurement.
{"material": "amorphous CaO on GaSb", "family": "amorphous insulators on silicon, germanium and other cubic channels", "design": {"channel": "GaSb", "host": "Ca", "guest": null, "share": 0.1, "nitrogen": 0}, "what": "one periodic stack of amorphous CaO and GaSb(001), with two interfaces", "formula": "Ca84Ga48O96Sb40", "method": "A stack is periodic, with two abrupt interfaces on GaSb(001), and has no native oxide, interlayer, hydrogen or fixed charge. Both of the channel's faces end in Ga. The insulator has just enough extra anions to take the electrons of the faces' cut bonds. The insulator was melted and quenched between the faces by the learned potential PET-MAD, with every mass set to 25 u, under restraints that keep the channel whole, its back bonds free of anions, the anions apart and the film unpolarised. Then r²SCAN relaxed it for up to about eight steps at one k-point, with the channel's inner planes held, and lined up the two sides by the potentials at their atoms. The insulator's edges are medians over 6 cells of the glass alone, which PET-MAD quenched and r²SCAN relaxed. They are from PBE0 with 1/ε∞ of exact exchange, in one snapshot of PET-MAD's zero-point and 300 K vibrations. The channel's edges are HSE06's at r²SCAN's lattice, with the valence edge raised as spin–orbit coupling raises r²SCAN's. The code is our DFT code, but for the channel's lattice and spin–orbit shift and the glass's ε∞, which are VASP's.", "check_against_measurements": {"summary": "This method failed its check, against internal photoemission from one group on 12 channels and photoemission from seven groups on silicon. Between channels, a change in the insulator's conduction edge over the channel's valence edge was 0.68 eV off (root mean square), where 0.5 was allowed and predicting no change gives 0.70. A change of insulator was 0.69 eV off for electrons, against 0.64, and 0.87 for holes, against 0.92. Without silica, both were about twice as far off as predicting no change. Against internal photoemission, the conduction edges of insulators other than silica lay 0.5 eV too low on silicon, on average, and 0.5 eV too high on germanium. Barriers for holes were 0.7 eV too high on average, and Al₂O₃'s and HfO₂'s on silicon 0.9 to 2.3 eV too high. Nine of the alloy channels weren't compared, SiGe among them. The channel's gap, which the barrier for electrons subtracts, is unchecked, as are the density, the permittivity and the bonds.", "properties": {}}, "caveats": ["The potential feels no long-range field, and it sets where the ions near the interface end up, and so the interface's dipole. Melting eight pairs again in r²SCAN moved their mean barriers by up to 0.7 eV, and the standard errors leave that out.", "A stack has a gap if r²SCAN gives it over 0.3 eV at its one k-point. The others are averaged in, and the mean is unsound if they are the majority.", "By our own rule, a cell is partly crystallised if its cations' strongest Bragg peak is over half a perfect crystal's. Glassy ones have 0.15 to 0.4 of it, and some lie between.", "The hybrid's gaps of these glasses can miss those of real films by about 2 eV either way. Silica's is 9.9 eV against a measured 8.9 (Afanas'ev and Stesmans, 2000)."], "this_stack": {"electron_barrier_ev": 1.036, "hole_barrier_ev": 3.216, "r2scan_gap_at_one_k_point_ev": 1.015}, "mean_of_all_stacks": {"electron_barrier_ev": 1.377, "hole_barrier_ev": 2.875, "percent_with_a_gap": 100.0}, "partly_crystallised": false, "strongest_bragg_peak_of_the_cations": 0.226, "mean_atom_of_the_channel_faces": {"bonds_to_insulator_anions": 2.0, "bonds_to_insulator_cations": 0.0, "bonds_along_the_face": 0.0, "share_with_under_four_bonds": 0.0}, "largest_force_left_ev_angstrom": 0.039, "quench_ps": 13.8, "structure_from_learned_potential": {"lattice_angstrom": [[12.272, 0.0, 0.0], [0.0, 12.272, 0.0], [0.0, 0.0, 38.525]], "sites_fractional": [["Ga", 0.0189, 0.0298, 0.3943], ["Ga", 0.231, 0.2088, 0.4008], ["Ga", 0.0041, 0.4745, 0.3961], ["Ga", 0.2449, 0.8134, 0.4083], ["Ga", 0.4773, 0.973, 0.4071], ["Ga", 0.7784, 0.3012, 0.3996], ["Ga", 0.5296, 0.5283, 0.3957], ["Ga", 0.7316, 0.7151, 0.4084], ["Sb", 0.1374, 0.3624, 0.357], ["Sb", 0.3817, 0.1156, 0.3613], ["Sb", 0.1246, 0.8847, 0.3569], ["Sb", 0.3664, 0.6432, 0.3652], ["Sb", 0.6325, 0.3859, 0.356], ["Sb", 0.8704, 0.1395, 0.3583], ["Sb", 0.6255, 0.8655, 0.3659], ["Sb", 0.8791, 0.6236, 0.3627], ["Ga", 0.0009, 0.2515, 0.3176], ["Ga", 0.2551, 0.0038, 0.318], ["Ga", 0.9978, 0.7473, 0.3199], ["Ga", 0.2561, 0.5059, 0.3205], ["Ga", 0.5018, 0.25, 0.3198], ["Ga", 0.7465, 0.998, 0.3215], ["Ga", 0.5001, 0.7515, 0.3213], ["Ga", 0.759, 0.5085, 0.318], ["Sb", 0.125, 0.125, 0.2787], ["Sb", 0.375, 0.375, 0.2787], ["Sb", 0.125, 0.625, 0.2787], ["Sb", 0.375, 0.875, 0.2787], ["Sb", 0.625, 0.125, 0.2787], ["Sb", 0.875, 0.375, 0.2787], ["Sb", 0.625, 0.625, 0.2787], ["Sb", 0.875, 0.875, 0.2787], ["Ga", 0.0, 0.0, 0.2389], ["Ga", 0.25, 0.25, 0.2389], ["Ga", 0.0, 0.5, 0.2389], ["Ga", 0.25, 0.75, 0.2389], ["Ga", 0.5, 0.0, 0.2389], ["Ga", 0.75, 0.25, 0.2389], ["Ga", 0.5, 0.5, 0.2389], ["Ga", 0.75, 0.75, 0.2389], ["Sb", 0.125, 0.375, 0.1991], ["Sb", 0.375, 0.125, 0.1991], ["Sb", 0.125, 0.875, 0.1991], ["Sb", 0.375, 0.625, 0.1991], ["Sb", 0.625, 0.375, 0.1991], ["Sb", 0.875, 0.125, 0.1991], ["Sb", 0.625, 0.875, 0.1991], ["Sb", 0.875, 0.625, 0.1991], ["Ga", 0.0, 0.25, 0.1593], ["Ga", 0.25, 0.0, 0.1593], ["Ga", 0.0, 0.75, 0.1593], ["Ga", 0.25, 0.5, 0.1593], ["Ga", 0.5, 0.25, 0.1593], ["Ga", 0.75, 0.0, 0.1593], ["Ga", 0.5, 0.75, 0.1593], ["Ga", 0.75, 0.5, 0.1593], ["Sb", 0.125, 0.125, 0.1195], ["Sb", 0.375, 0.375, 0.1195], ["Sb", 0.125, 0.625, 0.1195], ["Sb", 0.375, 0.875, 0.1195], ["Sb", 0.625, 0.125, 0.1195], ["Sb", 0.875, 0.375, 0.1195], ["Sb", 0.625, 0.625, 0.1195], ["Sb", 0.875, 0.875, 0.1195], ["Ga", 0.9985, 0.0024, 0.0789], ["Ga", 0.2499, 0.2558, 0.0781], ["Ga", 0.003, 0.4952, 0.0787], ["Ga", 0.2562, 0.7497, 0.0771], ["Ga", 0.5048, 0.9927, 0.0792], ["Ga", 0.7553, 0.2501, 0.0775], ["Ga", 0.501, 0.4998, 0.0776], ["Ga", 0.7528, 0.7504, 0.0776], ["Sb", 0.1296, 0.3824, 0.035], ["Sb", 0.3835, 0.1248, 0.0419], ["Sb", 0.1343, 0.8895, 0.0398], ["Sb", 0.3898, 0.6305, 0.0341], ["Sb", 0.6331, 0.3798, 0.0368], ["Sb", 0.8808, 0.1257, 0.0358], ["Sb", 0.6367, 0.8822, 0.0349], ["Sb", 0.8821, 0.6232, 0.0386], ["Ga", 0.0306, 0.2264, 0.9961], ["Ga", 0.2462, 0.0334, 0.998], ["Ga", 0.028, 0.7433, 0.0041], ["Ga", 0.2294, 0.5402, 0.9949], ["Ga", 0.5339, 0.2161, 0.0031], ["Ga", 0.7408, 0.0271, 0.9915], ["Ga", 0.5541, 0.7368, 0.9907], ["Ga", 0.739, 0.5281, 0.9951], ["O", 0.6021, 0.0451, 0.8977], ["Ca", 0.3692, 0.3757, 0.9345], ["Ca", 0.5944, 0.1488, 0.6121], ["O", 0.8069, 0.6421, 0.5512], ["O", 0.4223, 0.1347, 0.5882], ["Ca", 0.2973, 0.2166, 0.853], ["Ca", 0.9619, 0.7452, 0.5506], ["Ca", 0.9561, 0.4565, 0.4712], ["Ca", 0.2132, 0.951, 0.8014], ["Ca", 0.4444, 0.7012, 0.537], ["Ca", 0.046, 0.684, 0.6334], ["O", 0.5057, 0.7713, 0.9456], ["O", 0.1024, 0.829, 0.6635], ["Ca", 0.0511, 0.4134, 0.7308], ["O", 0.3398, 0.9168, 0.6749], ["O", 0.5244, 0.4288, 0.9072], ["Ca", 0.6908, 0.8079, 0.743], ["O", 0.5839, 0.0786, 0.8047], ["Ca", 0.1552, 0.7569, 0.8566], ["O", 0.0198, 0.2238, 0.7372], ["Ca", 0.1803, 0.1718, 0.7596], ["O", 0.5883, 0.7694, 0.6651], ["O", 0.777, 0.9464, 0.711], ["O", 0.084, 0.0402, 0.8994], ["Ca", 0.6462, 0.7197, 0.8387], ["O", 0.2544, 0.5962, 0.8622], ["Ca", 0.6605, 0.4929, 0.553], ["O", 0.8193, 0.4485, 0.5926], ["Ca", 0.8339, 0.2642, 0.7755], ["O", 0.7058, 0.6355, 0.7324], ["O", 0.5674, 0.3374, 0.5795], ["Ca", 0.0395, 0.9391, 0.6104], ["O", 0.9974, 0.5291, 0.9139], ["O", 0.8442, 0.0628, 0.782], ["Ca", 0.9707, 0.1967, 0.4514], ["O", 0.7859, 0.433, 0.5031], ["Ca", 0.3812, 0.3495, 0.5904], ["Ca", 0.1694, 0.636, 0.4793], ["O", 0.599, 0.8385, 0.5364], ["O", 0.1108, 0.5237, 0.6128], ["Ca", 0.0181, 0.0456, 0.8459], ["O", 0.9717, 0.7705, 0.9614], ["O", 0.0304, 0.3085, 0.4905], ["O", 0.7223, 0.2334, 0.645], ["Ca", 0.9225, 0.8869, 0.7739], ["O", 0.747, 0.2059, 0.7277], ["O", 0.3733, 0.4155, 0.6441], ["Ca", 0.2367, 0.8639, 0.5557], ["O", 0.2976, 0.2739, 0.438], ["Ca", 0.9601, 0.9214, 0.9251], ["Ca", 0.7309, 0.2506, 0.4998], ["O", 0.0054, 0.7679, 0.8913], ["Ca", 0.1387, 0.1887, 0.9265], ["Ca", 0.2177, 0.5022, 0.6647], ["Ca", 0.4245, 0.5833, 0.6215], ["Ca", 0.4019, 0.4841, 0.8569], ["Ca", 0.764, 0.1074, 0.9087], ["O", 0.0398, 0.5932, 0.5208], ["O", 0.9017, 0.3732, 0.4185], ["O", 0.2519, 0.7813, 0.9136], ["Ca", 0.404, 0.0436, 0.7169], ["Ca", 0.6214, 0.3455, 0.8573], ["O", 0.2254, 0.0009, 0.7453], ["O", 0.8815, 0.8663, 0.5161], ["O", 0.3811, 0.9865, 0.5226], ["Ca", 0.9496, 0.8397, 0.4596], ["Ca", 0.2583, 0.91, 0.4819], ["Ca", 0.1328, 0.7283, 0.7101], ["O", 0.837, 0.5595, 0.6619], ["O", 0.6142, 0.588, 0.6132], ["O", 0.3182, 0.9792, 0.9597], ["O", 0.1418, 0.9898, 0.5216], ["O", 0.5674, 0.5823, 0.5116], ["Ca", 0.8944, 0.3819, 0.9226], ["Ca", 0.505, 0.257, 0.4411], ["O", 0.9892, 0.2614, 0.9518], ["Ca", 0.9125, 0.8682, 0.6768], ["Ca", 0.657, 0.5988, 0.6772], ["O", 0.8454, 0.1189, 0.4863], ["Ca", 0.8846, 0.8071, 0.8534], ["O", 0.1525, 0.7969, 0.4458], ["O", 0.0441, 0.8775, 0.8183], ["O", 0.4788, 0.4401, 0.4309], ["O", 0.7455, 0.2885, 0.8978], ["Ca", 0.6017, 0.2379, 0.6939], ["Ca", 0.7496, 0.9654, 0.5593], ["Ca", 0.7223, 0.7319, 0.508], ["Ca", 0.7953, 0.635, 0.6091], ["O", 0.6427, 0.4196, 0.6918], ["O", 0.7857, 0.7642, 0.4495], ["O", 0.5153, 0.104, 0.6655], ["O", 0.1999, 0.3614, 0.7051], ["O", 0.5236, 0.6104, 0.8604], ["Ca", 0.8898, 0.6085, 0.7166], ["Ca", 0.6869, 0.4638, 0.7506], ["Ca", 0.1701, 0.9822, 0.6898], ["O", 0.172, 0.126, 0.8157], ["Ca", 0.9647, 0.0364, 0.5241], ["O", 0.7901, 0.974, 0.9499], ["O", 0.9894, 0.0456, 0.6688], ["Ca", 0.543, 0.9717, 0.4968], ["Ca", 0.487, 0.962, 0.5698], ["O", 0.9116, 0.0457, 0.5811], ["O", 0.8544, 0.9834, 0.871], ["O", 0.6395, 0.1346, 0.978], ["Ca", 0.6348, 0.4808, 0.4677], ["Ca", 0.3588, 0.2973, 0.6907], ["O", 0.9645, 0.7811, 0.7272], ["O", 0.6521, 0.6355, 0.9759], ["O", 0.3633, 0.0949, 0.8887], ["O", 0.1128, 0.13, 0.4163], ["Ca", 0.1608, 0.4797, 0.8959], ["O", 0.5548, 0.8487, 0.8615], ["O", 0.6359, 0.962, 0.6086], ["Ca", 0.4832, 0.0088, 0.8522], ["Ca", 0.4991, 0.216, 0.5379], ["Ca", 0.1882, 0.5911, 0.5626], ["Ca", 0.1109, 0.6789, 0.9321], ["Ca", 0.6377, 0.3349, 0.9423], ["Ca", 0.9065, 0.4841, 0.5439], ["O", 0.1232, 0.7588, 0.5856], ["O", 0.2371, 0.3191, 0.8965], ["O", 0.0838, 0.523, 0.4334], ["O", 0.1604, 0.6758, 0.9893], ["O", 0.4125, 0.7904, 0.5908], ["O", 0.9026, 0.7872, 0.6184], ["O", 0.7448, 0.7169, 0.8894], ["Ca", 0.5891, 0.7799, 0.6074], ["Ca", 0.6634, 0.0517, 0.752], ["O", 0.932, 0.9944, 0.4312], ["O", 0.2619, 0.1426, 0.6815], ["Ca", 0.3264, 0.7947, 0.964], ["O", 0.4429, 0.3176, 0.8344], ["Ca", 0.6261, 0.9518, 0.671], ["Ca", 0.7315, 0.997, 0.8268], ["O", 0.1488, 0.1365, 0.9828], ["O", 0.5561, 0.0417, 0.442], ["Ca", 0.8704, 0.653, 0.9271], ["Ca", 0.0987, 0.2213, 0.681], ["O", 0.4703, 0.2588, 0.9619], ["Ca", 0.4682, 0.0882, 0.9355], ["Ca", 0.3973, 0.746, 0.8736], ["Ca", 0.4384, 0.7844, 0.696], ["O", 0.313, 0.6662, 0.6673], ["O", 0.2216, 0.9856, 0.602], ["O", 0.5522, 0.3223, 0.4932], ["Ca", 0.6688, 0.3996, 0.6248], ["O", 0.6397, 0.6012, 0.4196], ["O", 0.3699, 0.5338, 0.567], ["Ca", 0.8151, 0.3442, 0.6908], ["O", 0.2722, 0.4844, 0.4823], ["O", 0.2527, 0.5114, 0.9488], ["O", 0.0672, 0.5705, 0.697], ["Ca", 0.2491, 0.9602, 0.8999], ["O", 0.6248, 0.0846, 0.5353], ["O", 0.3203, 0.2815, 0.5362], ["Ca", 0.8931, 0.0945, 0.7202], ["O", 0.8682, 0.432, 0.7413], ["O", 0.9575, 0.296, 0.6575], ["O", 0.7072, 0.243, 0.4373], ["O", 0.2779, 0.7421, 0.5147], ["Ca", 0.6469, 0.8714, 0.9117], ["O", 0.7671, 0.8263, 0.8015], ["Ca", 0.2712, 0.8133, 0.6318], ["Ca", 0.8817, 0.1551, 0.6287], ["Ca", 0.9564, 0.4487, 0.6315], ["Ca", 0.3519, 0.0652, 0.6375], ["Ca", 0.5264, 0.2454, 0.7886], ["Ca", 0.7539, 0.056, 0.4402], ["Ca", 0.4176, 0.4534, 0.5134], ["Ca", 0.2647, 0.1044, 0.5528], ["O", 0.5434, 0.9177, 0.7277], ["Ca", 0.209, 0.3145, 0.491], ["O", 0.2983, 0.8787, 0.8461], ["O", 0.3593, 0.8975, 0.4272], ["O", 0.4627, 0.2158, 0.7344], ["O", 0.7672, 0.4751, 0.9511], ["Ca", 0.2911, 0.4567, 0.4272], ["O", 0.6808, 0.348, 0.7985], ["Ca", 0.5989, 0.5993, 0.9155]]}, "structure_after_r2scan": {"lattice_angstrom": [[12.272, 0.0, 0.0], [0.0, 12.272, 0.0], [0.0, 0.0, 38.525]], "sites_fractional": [["Ga", 0.0087, 0.026, 0.3951], ["Ga", 0.2207, 0.2041, 0.4016], ["Ga", 0.9961, 0.4668, 0.3964], ["Ga", 0.2397, 0.8063, 0.408], ["Ga", 0.4686, 0.9681, 0.408], ["Ga", 0.7694, 0.2965, 0.3992], ["Ga", 0.5195, 0.5216, 0.3952], ["Ga", 0.7209, 0.7076, 0.4088], ["Sb", 0.132, 0.3592, 0.357], ["Sb", 0.3757, 0.1128, 0.3623], ["Sb", 0.1196, 0.8841, 0.3575], ["Sb", 0.361, 0.6401, 0.3652], ["Sb", 0.6282, 0.3853, 0.3553], ["Sb", 0.8652, 0.1372, 0.358], ["Sb", 0.6195, 0.8624, 0.3668], ["Sb", 0.8749, 0.6203, 0.3637], ["Ga", 0.9975, 0.2482, 0.3173], ["Ga", 0.2517, 0.0008, 0.3183], ["Ga", 0.9954, 0.7453, 0.3204], ["Ga", 0.2525, 0.5031, 0.3207], ["Ga", 0.4985, 0.247, 0.3202], ["Ga", 0.7429, 0.9948, 0.3217], ["Ga", 0.4969, 0.7493, 0.3214], ["Ga", 0.7576, 0.5074, 0.3179], ["Sb", 0.125, 0.125, 0.2787], ["Sb", 0.375, 0.375, 0.2787], ["Sb", 0.125, 0.625, 0.2787], ["Sb", 0.375, 0.875, 0.2787], ["Sb", 0.625, 0.125, 0.2787], ["Sb", 0.875, 0.375, 0.2787], ["Sb", 0.625, 0.625, 0.2787], ["Sb", 0.875, 0.875, 0.2787], ["Ga", 0.0, 0.0, 0.2389], ["Ga", 0.25, 0.25, 0.2389], ["Ga", 0.0, 0.5, 0.2389], ["Ga", 0.25, 0.75, 0.2389], ["Ga", 0.5, 0.0, 0.2389], ["Ga", 0.75, 0.25, 0.2389], ["Ga", 0.5, 0.5, 0.2389], ["Ga", 0.75, 0.75, 0.2389], ["Sb", 0.125, 0.375, 0.1991], ["Sb", 0.375, 0.125, 0.1991], ["Sb", 0.125, 0.875, 0.1991], ["Sb", 0.375, 0.625, 0.1991], ["Sb", 0.625, 0.375, 0.1991], ["Sb", 0.875, 0.125, 0.1991], ["Sb", 0.625, 0.875, 0.1991], ["Sb", 0.875, 0.625, 0.1991], ["Ga", 0.0, 0.25, 0.1593], ["Ga", 0.25, 0.0, 0.1593], ["Ga", 0.0, 0.75, 0.1593], ["Ga", 0.25, 0.5, 0.1593], ["Ga", 0.5, 0.25, 0.1593], ["Ga", 0.75, 0.0, 0.1593], ["Ga", 0.5, 0.75, 0.1593], ["Ga", 0.75, 0.5, 0.1593], ["Sb", 0.125, 0.125, 0.1195], ["Sb", 0.375, 0.375, 0.1195], ["Sb", 0.125, 0.625, 0.1195], ["Sb", 0.375, 0.875, 0.1195], ["Sb", 0.625, 0.125, 0.1195], ["Sb", 0.875, 0.375, 0.1195], ["Sb", 0.625, 0.625, 0.1195], ["Sb", 0.875, 0.875, 0.1195], ["Ga", 0.9961, 0.0038, 0.0794], ["Ga", 0.2486, 0.2564, 0.0785], ["Ga", 0.0003, 0.4958, 0.0788], ["Ga", 0.2542, 0.7501, 0.0777], ["Ga", 0.5042, 0.9922, 0.0797], ["Ga", 0.7544, 0.2495, 0.0778], ["Ga", 0.5003, 0.4988, 0.078], ["Ga", 0.7512, 0.7503, 0.0778], ["Sb", 0.1249, 0.3797, 0.0356], ["Sb", 0.3768, 0.12, 0.0428], ["Sb", 0.1287, 0.8868, 0.0405], ["Sb", 0.383, 0.6265, 0.0352], ["Sb", 0.6274, 0.3745, 0.0372], ["Sb", 0.8747, 0.1222, 0.0359], ["Sb", 0.6298, 0.8777, 0.0354], ["Sb", 0.8737, 0.6185, 0.0386], ["Ga", 0.0235, 0.2251, 0.9974], ["Ga", 0.2369, 0.0304, 0.9991], ["Ga", 0.0189, 0.7399, 0.0057], ["Ga", 0.2205, 0.5376, 0.9963], ["Ga", 0.5254, 0.2104, 0.004], ["Ga", 0.7303, 0.0216, 0.9926], ["Ga", 0.5382, 0.7305, 0.9931], ["Ga", 0.7257, 0.5233, 0.9955], ["O", 0.5849, 0.0376, 0.8988], ["Ca", 0.3536, 0.3683, 0.9375], ["Ca", 0.5724, 0.1323, 0.6132], ["O", 0.7884, 0.6282, 0.5525], ["O", 0.4006, 0.1239, 0.5891], ["Ca", 0.2798, 0.2075, 0.8543], ["Ca", 0.9417, 0.7302, 0.5497], ["Ca", 0.94, 0.4553, 0.4713], ["Ca", 0.19, 0.9386, 0.8027], ["Ca", 0.4243, 0.6892, 0.5373], ["Ca", 0.0267, 0.6717, 0.6321], ["O", 0.4891, 0.7668, 0.9484], ["O", 0.0794, 0.8159, 0.6638], ["Ca", 0.0185, 0.3956, 0.7269], ["O", 0.3156, 0.9034, 0.6758], ["O", 0.5075, 0.4198, 0.9084], ["Ca", 0.6643, 0.7938, 0.7448], ["O", 0.5647, 0.0681, 0.806], ["Ca", 0.1336, 0.745, 0.8584], ["O", 0.9961, 0.21, 0.7385], ["Ca", 0.1565, 0.1595, 0.7614], ["O", 0.5551, 0.7513, 0.6664], ["O", 0.7532, 0.9293, 0.7125], ["O", 0.0673, 0.03, 0.9009], ["Ca", 0.6238, 0.7141, 0.8412], ["O", 0.2354, 0.5853, 0.8637], ["Ca", 0.6462, 0.4802, 0.5516], ["O", 0.8012, 0.432, 0.5924], ["Ca", 0.8112, 0.251, 0.7753], ["O", 0.6793, 0.6227, 0.7328], ["O", 0.5465, 0.3272, 0.5788], ["Ca", 0.0187, 0.9262, 0.6119], ["O", 0.9815, 0.5208, 0.9151], ["O", 0.8231, 0.0504, 0.7817], ["Ca", 0.958, 0.1922, 0.4523], ["O", 0.7692, 0.4279, 0.5032], ["Ca", 0.362, 0.3343, 0.5904], ["Ca", 0.1547, 0.6272, 0.4781], ["O", 0.579, 0.8235, 0.5376], ["O", 0.0834, 0.5101, 0.6097], ["Ca", 0.0001, 0.0349, 0.8478], ["O", 0.9606, 0.7636, 0.963], ["O", 0.0119, 0.3072, 0.4922], ["O", 0.697, 0.2227, 0.6459], ["Ca", 0.9002, 0.8711, 0.7744], ["O", 0.7208, 0.191, 0.7284], ["O", 0.348, 0.4014, 0.644], ["Ca", 0.2146, 0.8543, 0.5559], ["O", 0.286, 0.2676, 0.4395], ["Ca", 0.9437, 0.9128, 0.9273], ["Ca", 0.719, 0.2486, 0.4979], ["O", 0.9849, 0.7585, 0.8931], ["Ca", 0.1249, 0.1789, 0.9278], ["Ca", 0.1905, 0.4848, 0.662], ["Ca", 0.4008, 0.5696, 0.6211], ["Ca", 0.3852, 0.4723, 0.8597], ["Ca", 0.7463, 0.0986, 0.9103], ["O", 0.0202, 0.5844, 0.5193], ["O", 0.8926, 0.3668, 0.4185], ["O", 0.2342, 0.7733, 0.9155], ["Ca", 0.3783, 0.0308, 0.7181], ["Ca", 0.6046, 0.3335, 0.8584], ["O", 0.202, 0.9891, 0.7468], ["O", 0.8611, 0.8564, 0.5176], ["O", 0.363, 0.9751, 0.5231], ["Ca", 0.9326, 0.8335, 0.4602], ["Ca", 0.2421, 0.9015, 0.4819], ["Ca", 0.1079, 0.7046, 0.7079], ["O", 0.7939, 0.5238, 0.6631], ["O", 0.5904, 0.5735, 0.6138], ["O", 0.3036, 0.9748, 0.9601], ["O", 0.1222, 0.981, 0.5216], ["O", 0.549, 0.5712, 0.512], ["Ca", 0.8788, 0.3748, 0.9248], ["Ca", 0.4914, 0.2469, 0.441], ["O", 0.9796, 0.2573, 0.953], ["Ca", 0.8905, 0.8535, 0.678], ["Ca", 0.6213, 0.5788, 0.6787], ["O", 0.8304, 0.1121, 0.4869], ["Ca", 0.8643, 0.7999, 0.8551], ["O", 0.1453, 0.7872, 0.445], ["O", 0.0208, 0.8666, 0.8195], ["O", 0.468, 0.4312, 0.43], ["O", 0.7312, 0.2802, 0.8989], ["Ca", 0.5745, 0.2233, 0.6954], ["Ca", 0.7278, 0.9483, 0.562], ["Ca", 0.7041, 0.7188, 0.5087], ["Ca", 0.7717, 0.616, 0.6104], ["O", 0.6056, 0.4044, 0.6973], ["O", 0.7717, 0.7539, 0.4508], ["O", 0.4919, 0.0877, 0.6667], ["O", 0.1733, 0.3503, 0.7039], ["O", 0.5045, 0.6012, 0.8621], ["Ca", 0.8585, 0.5936, 0.715], ["Ca", 0.6616, 0.4529, 0.7532], ["Ca", 0.1474, 0.9665, 0.6915], ["O", 0.1523, 0.1153, 0.8175], ["Ca", 0.9432, 0.0258, 0.5254], ["O", 0.7754, 0.9655, 0.9509], ["O", 0.9665, 0.0326, 0.6699], ["Ca", 0.5272, 0.9591, 0.4977], ["Ca", 0.4668, 0.9485, 0.5706], ["O", 0.8896, 0.032, 0.5834], ["O", 0.8363, 0.9769, 0.8719], ["O", 0.6314, 0.1307, 0.9786], ["Ca", 0.6168, 0.4736, 0.4672], ["Ca", 0.3336, 0.2865, 0.692], ["O", 0.9434, 0.761, 0.7279], ["O", 0.6358, 0.6297, 0.9777], ["O", 0.3462, 0.085, 0.8892], ["O", 0.1018, 0.1265, 0.4175], ["Ca", 0.1445, 0.4689, 0.8984], ["O", 0.5293, 0.8378, 0.8652], ["O", 0.6128, 0.9453, 0.611], ["Ca", 0.4672, 0.9998, 0.8539], ["Ca", 0.4833, 0.2026, 0.538], ["Ca", 0.1687, 0.5812, 0.5605], ["Ca", 0.0968, 0.6696, 0.9341], ["Ca", 0.6235, 0.328, 0.9433], ["Ca", 0.8939, 0.4692, 0.5445], ["O", 0.0992, 0.7504, 0.5854], ["O", 0.2246, 0.3104, 0.8982], ["O", 0.0742, 0.5132, 0.4343], ["O", 0.1514, 0.6725, 0.9908], ["O", 0.3896, 0.7757, 0.5918], ["O", 0.8752, 0.7669, 0.6231], ["O", 0.7254, 0.7105, 0.891], ["Ca", 0.565, 0.7639, 0.6088], ["Ca", 0.639, 0.0373, 0.7529], ["O", 0.9203, 0.9884, 0.4317], ["O", 0.2387, 0.1291, 0.6827], ["Ca", 0.3099, 0.7909, 0.966], ["O", 0.4254, 0.3079, 0.8356], ["Ca", 0.5992, 0.9336, 0.6727], ["Ca", 0.7161, 0.9915, 0.8272], ["O", 0.1415, 0.1355, 0.9842], ["O", 0.5445, 0.0364, 0.4438], ["Ca", 0.8562, 0.6473, 0.9279], ["Ca", 0.0739, 0.203, 0.6822], ["O", 0.4589, 0.2511, 0.9629], ["Ca", 0.4508, 0.0819, 0.9367], ["Ca", 0.3749, 0.7344, 0.8757], ["Ca", 0.4091, 0.7702, 0.6977], ["O", 0.2787, 0.6517, 0.6688], ["O", 0.1999, 0.9729, 0.603], ["O", 0.5388, 0.3109, 0.4937], ["Ca", 0.6492, 0.387, 0.6235], ["O", 0.6272, 0.5953, 0.42], ["O", 0.3479, 0.5217, 0.5673], ["Ca", 0.7814, 0.3363, 0.6909], ["O", 0.2603, 0.4775, 0.4835], ["O", 0.2372, 0.5057, 0.95], ["O", 0.0313, 0.5526, 0.6905], ["Ca", 0.2322, 0.9507, 0.9008], ["O", 0.6016, 0.0655, 0.5395], ["O", 0.3033, 0.2699, 0.5361], ["Ca", 0.8672, 0.0815, 0.7212], ["O", 0.8411, 0.4202, 0.7416], ["O", 0.9329, 0.2846, 0.661], ["O", 0.6962, 0.2381, 0.4367], ["O", 0.2568, 0.7311, 0.516], ["Ca", 0.6266, 0.863, 0.9146], ["O", 0.7436, 0.8175, 0.8029], ["Ca", 0.2488, 0.8013, 0.6323], ["Ca", 0.8579, 0.1432, 0.6304], ["Ca", 0.9337, 0.4361, 0.6336], ["Ca", 0.3284, 0.053, 0.6385], ["Ca", 0.5053, 0.2338, 0.7896], ["Ca", 0.7406, 0.0518, 0.4398], ["Ca", 0.4028, 0.4395, 0.515], ["Ca", 0.2469, 0.0938, 0.5524], ["O", 0.5172, 0.9025, 0.7291], ["Ca", 0.1915, 0.3095, 0.4913], ["O", 0.2738, 0.8649, 0.8471], ["O", 0.3517, 0.8911, 0.4282], ["O", 0.4359, 0.2007, 0.7361], ["O", 0.7494, 0.4731, 0.9506], ["Ca", 0.2815, 0.4491, 0.4279], ["O", 0.6614, 0.3337, 0.8], ["Ca", 0.5845, 0.5905, 0.9175]]}, "definitions": "The barrier for holes is the channel's valence edge less the insulator's, and that for electrons is the insulator's conduction edge less the channel's. By our own rule, the glass's valence edge passes over one filled level for every 20 anions, which in oxides usually puts it 0.2 to 0.7 eV under the highest, and with nitrogen can put it further. Its conduction edge passes over up to as many empty levels that are spread over fewer than ten atoms.", "run_times": ["r²SCAN and HSE06 on the channel's crystal in our DFT code (8 atoms): 64 s on 16 vCPUs (AMD EPYC).", "melt, quench and vibrations of the glass with PET-MAD, 6 runs (112 atoms): 1,870 to 2,284 s each on 4 vCPUs (AMD EPYC).", "r²SCAN relaxation of the glass in our DFT code, 6 runs (112 atoms): 133 to 741 s each on 16 vCPUs (AMD EPYC).", "levels of the glass in our DFT code, once with HSE06 and twice with dielectric-dependent PBE0, 6 runs (112 atoms): 326 to 710 s each on 16 vCPUs (AMD EPYC, Intel Xeon).", "melt and quench of the insulator on the channel with PET-MAD, 10 runs (268 atoms): 1,091 to 1,712 s each on 16 vCPUs (AMD EPYC).", "r²SCAN relaxation of the stack in our DFT code, 10 runs (268 atoms): 513 to 1,572 s each on 16 vCPUs (AMD EPYC, Intel Xeon)."]}